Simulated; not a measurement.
{"series": "A free film of a compound in the phase antipolar orthorhombic (Pbca) with (011) faces, 8 layers of cations thick, at its crystal's own lattice, with 6 × (H2O taken up) on each face of the cell", "what_changes": "the compound", "about": "These values are gathered from the members' own records, and the series may have further members that aren't given here. A pair of members is compared in the methods that have both. The methods disagree on it if two put it in opposite orders, each by more than any stated margin, and it's otherwise too close to tell if one is within that margin. Signs are counted likewise. A percentage is null where the mean size is within the margin. Agreement between methods doesn't show that they're right.", "quantities": [{"quantity": "the mean surface energy of its two faces, against free H2O at 0 K, in J/m²", "methods_and_checks": ["Single points, in VASP unless another code is named, on r²SCAN+rVV10 structures that the learned potential PET-MAD searched, at 0 K with static nuclei. One-shot HSE06 is HSE06's energy and levels on r²SCAN+rVV10's orbitals, without self-consistency. r²SCAN+rVV10's adsorption energies of water, with no vibrations, against 10 heats measured on oxides' powders: 39% off on average (our mark is 25%), and 10 are too large in size; the changes between them are 59% off (mark 50%), and 26 of 33 go the right way. This missed our marks. r²SCAN+rVV10's adsorption energies of water and ammonia, with no vibrations, against 6 from thermal desorption off single faces of TiO2 and MgO: 24% off on average (our mark is 25%), and 5 are too large in size; the changes between them are 40% off (mark 50%), and 6 of 6 go the right way. This met our marks. r²SCAN+rVV10's surface energies with water, against 7 measured on powders: 62% off on average (our mark is 25%), and 0 are too large in size; the changes between them are 92% off (mark 50%), and 13 of 17 go the right way. This missed our marks. A search with twice the effort, from another seed, found a lower form, by over 0.02 J/m², in 3 of 34 films with an ending or moved ions that keep their phase. The largest gain was 0.09 J/m², or 8% of their mean surface energy. The records give the forms so found, but a film with no such start may have missed as much."], "members": [{"member": "HfO2", "note": "It was cut through a plane of cations, which left at least one face grooved or stepped, with its outer plane only partly filled. Its layers here are equal groups of cations in order of their heights as cut, and one may span two planes.", "r²SCAN+rVV10": -0.094, "r²SCAN": -0.172, "PBEsol": -0.235, "LDA": -0.503, "one-shot HSE06": -0.082}, {"member": "ZrO2", "note": "It was cut through a plane of cations, which left at least one face grooved or stepped, with its outer plane only partly filled. Its layers here are equal groups of cations in order of their heights as cut, and one may span two planes.", "r²SCAN+rVV10": -0.111, "r²SCAN": -0.179, "PBEsol": -0.23, "LDA": -0.483, "one-shot HSE06": -0.083}, {"member": "Hf0.5Zr0.5O2", "note": "It was cut through a plane of cations, which left at least one face grooved or stepped, with its outer plane only partly filled. Its layers here are equal groups of cations in order of their heights as cut, and one may span two planes.", "r²SCAN+rVV10": -0.103, "r²SCAN": -0.176, "PBEsol": -0.232, "LDA": -0.492, "one-shot HSE06": -0.079}], "agreement": {"margin": 0.02, "all methods": {"on_each_member's_sign": {"agree": 3, "disagree": 0}, "on_each_pair's_order": {"agree": 0, "disagree": 0, "too_close_to_tell": 3}}, "r²SCAN against r²SCAN+rVV10": {"on_each_member's_sign": {"agree": 3, "disagree": 0}, "on_each_pair's_order": {"agree": 0, "disagree": 0, "too_close_to_tell": 3}, "mean_difference": -0.073, "mean_absolute_difference_as_percent_of_the_mean_size": 71.1, "mean_absolute_difference_in_changes_between_members_as_percent_of_their_mean_size": null}, "PBEsol against r²SCAN+rVV10": {"on_each_member's_sign": {"agree": 3, "disagree": 0}, "on_each_pair's_order": {"agree": 0, "disagree": 0, "too_close_to_tell": 3}, "mean_difference": -0.13, "mean_absolute_difference_as_percent_of_the_mean_size": 126.3, "mean_absolute_difference_in_changes_between_members_as_percent_of_their_mean_size": null}, "LDA against r²SCAN+rVV10": {"on_each_member's_sign": {"agree": 3, "disagree": 0}, "on_each_pair's_order": {"agree": 0, "disagree": 0, "too_close_to_tell": 3}, "mean_difference": -0.39, "mean_absolute_difference_as_percent_of_the_mean_size": 379.9, "mean_absolute_difference_in_changes_between_members_as_percent_of_their_mean_size": null}, "one-shot HSE06 against r²SCAN+rVV10": {"on_each_member's_sign": {"agree": 3, "disagree": 0}, "on_each_pair's_order": {"agree": 0, "disagree": 0, "too_close_to_tell": 3}, "mean_difference": 0.0213, "mean_absolute_difference_as_percent_of_the_mean_size": 20.8, "mean_absolute_difference_in_changes_between_members_as_percent_of_their_mean_size": null}}}, {"quantity": "the film's energy over the compound's usual crystal, against free H2O at 0 K, in meV per cation", "methods_and_checks": ["Single points, in VASP unless another code is named, on r²SCAN+rVV10 structures that the learned potential PET-MAD searched, at 0 K with static nuclei. One-shot HSE06 is HSE06's energy and levels on r²SCAN+rVV10's orbitals, without self-consistency. r²SCAN+rVV10's adsorption energies of water, with no vibrations, against 10 heats measured on oxides' powders: 39% off on average (our mark is 25%), and 10 are too large in size; the changes between them are 59% off (mark 50%), and 26 of 33 go the right way. This missed our marks. r²SCAN+rVV10's adsorption energies of water and ammonia, with no vibrations, against 6 from thermal desorption off single faces of TiO2 and MgO: 24% off on average (our mark is 25%), and 5 are too large in size; the changes between them are 40% off (mark 50%), and 6 of 6 go the right way. This met our marks. r²SCAN+rVV10's surface energies with water, against 7 measured on powders: 62% off on average (our mark is 25%), and 0 are too large in size; the changes between them are 92% off (mark 50%), and 13 of 17 go the right way. This missed our marks. A search with twice the effort, from another seed, found a lower form, by over 0.02 J/m², in 3 of 34 films with an ending or moved ions that keep their phase. The largest gain was 0.09 J/m², or 8% of their mean surface energy. The records give the forms so found, but a film with no such start may have missed as much."], "members": [{"member": "HfO2", "note": "It was cut through a plane of cations, which left at least one face grooved or stepped, with its outer plane only partly filled. Its layers here are equal groups of cations in order of their heights as cut, and one may span two planes.", "r²SCAN+rVV10": -2.7, "r²SCAN": -4.5, "PBEsol": -23.9, "LDA": -113.2, "one-shot HSE06": 33.9}, {"member": "ZrO2", "note": "It was cut through a plane of cations, which left at least one face grooved or stepped, with its outer plane only partly filled. Its layers here are equal groups of cations in order of their heights as cut, and one may span two planes.", "r²SCAN+rVV10": -10.8, "r²SCAN": -11.7, "PBEsol": -25.1, "LDA": -112.5, "one-shot HSE06": 30.7}, {"member": "Hf0.5Zr0.5O2", "note": "It was cut through a plane of cations, which left at least one face grooved or stepped, with its outer plane only partly filled. Its layers here are equal groups of cations in order of their heights as cut, and one may span two planes.", "r²SCAN+rVV10": -7.7, "r²SCAN": -9.3, "PBEsol": -25.2, "LDA": -113.2, "one-shot HSE06": 32.1}], "agreement": {"margin": 3.0, "all methods": {"on_each_member's_sign": {"agree": 0, "disagree": 3}, "on_each_pair's_order": {"agree": 0, "disagree": 0, "too_close_to_tell": 3}}, "r²SCAN against r²SCAN+rVV10": {"on_each_member's_sign": {"agree": 2, "disagree": 0, "too_close_to_tell": 1}, "on_each_pair's_order": {"agree": 2, "disagree": 0, "too_close_to_tell": 1}, "mean_difference": -1.43, "mean_absolute_difference_as_percent_of_the_mean_size": 20.3, "mean_absolute_difference_in_changes_between_members_as_percent_of_their_mean_size": 11.1}, "PBEsol against r²SCAN+rVV10": {"on_each_member's_sign": {"agree": 2, "disagree": 0, "too_close_to_tell": 1}, "on_each_pair's_order": {"agree": 0, "disagree": 0, "too_close_to_tell": 3}, "mean_difference": -17.7, "mean_absolute_difference_as_percent_of_the_mean_size": 250.0, "mean_absolute_difference_in_changes_between_members_as_percent_of_their_mean_size": 85.2}, "LDA against r²SCAN+rVV10": {"on_each_member's_sign": {"agree": 2, "disagree": 0, "too_close_to_tell": 1}, "on_each_pair's_order": {"agree": 0, "disagree": 0, "too_close_to_tell": 3}, "mean_difference": -106.0, "mean_absolute_difference_as_percent_of_the_mean_size": 1498.6, "mean_absolute_difference_in_changes_between_members_as_percent_of_their_mean_size": 108.6}, "one-shot HSE06 against r²SCAN+rVV10": {"on_each_member's_sign": {"agree": 0, "disagree": 2, "too_close_to_tell": 1}, "on_each_pair's_order": {"agree": 1, "disagree": 0, "too_close_to_tell": 2}, "mean_difference": 39.3, "mean_absolute_difference_as_percent_of_the_mean_size": 556.1, "mean_absolute_difference_in_changes_between_members_as_percent_of_their_mean_size": 60.5}}}, {"quantity": "the film's gap, in eV", "methods_and_checks": ["Single points, in VASP unless another code is named, on r²SCAN+rVV10 structures that the learned potential PET-MAD searched, at 0 K with static nuclei. One-shot HSE06 is HSE06's energy and levels on r²SCAN+rVV10's orbitals, without self-consistency. The crystals' ionisation energies in HSE06, one-shot or self-consistent, against 9 from photoemission on oxides and GaN: 7% off on average (our mark is 10%), and 3 are too large in size; the changes between them are 71% off (mark 50%), and 24 of 27 go the right way. This missed our marks. A search with twice the effort, from another seed, found a lower form, by over 0.02 J/m², in 3 of 34 films with an ending or moved ions that keep their phase. The largest gain was 0.09 J/m², or 8% of their mean surface energy. The records give the forms so found, but a film with no such start may have missed as much. With hydrogen on the faces, the levels depend on which of several nearly tied arrangements is lowest. In 33 of our first 94 watered films with several forms, those within 0.1 eV of each other differed by over 0.5 eV in the vacuum's step, and by up to 1.9 eV, or 30% of an ionisation energy. One-shot gaps are wider than self-consistent ones by 10% in TiO2, 32% in CeO2, and within 5% of them in our other compounds that had both."], "members": [{"member": "HfO2", "note": "It was cut through a plane of cations, which left at least one face grooved or stepped, with its outer plane only partly filled. Its layers here are equal groups of cations in order of their heights as cut, and one may span two planes.", "r²SCAN+rVV10": 4.92, "one-shot HSE06": 5.78}, {"member": "ZrO2", "note": "It was cut through a plane of cations, which left at least one face grooved or stepped, with its outer plane only partly filled. Its layers here are equal groups of cations in order of their heights as cut, and one may span two planes.", "r²SCAN+rVV10": 4.39, "one-shot HSE06": 5.61}, {"member": "Hf0.5Zr0.5O2", "note": "It was cut through a plane of cations, which left at least one face grooved or stepped, with its outer plane only partly filled. Its layers here are equal groups of cations in order of their heights as cut, and one may span two planes.", "r²SCAN+rVV10": 4.53, "one-shot HSE06": 5.75}], "agreement": {"margin": 0.05, "one-shot HSE06 against r²SCAN+rVV10": {"on_each_member's_sign": {"agree": 3, "disagree": 0}, "on_each_pair's_order": {"agree": 2, "disagree": 0, "too_close_to_tell": 1}, "mean_difference": 1.1, "mean_absolute_difference_as_percent_of_the_mean_size": 23.8, "mean_absolute_difference_in_changes_between_members_as_percent_of_their_mean_size": 67.9}}}, {"quantity": "the crystal's ionisation energy through the film's faces, as their mean, in eV", "methods_and_checks": ["Single points, in VASP unless another code is named, on r²SCAN+rVV10 structures that the learned potential PET-MAD searched, at 0 K with static nuclei. One-shot HSE06 is HSE06's energy and levels on r²SCAN+rVV10's orbitals, without self-consistency. The crystals' ionisation energies in HSE06, one-shot or self-consistent, against 9 from photoemission on oxides and GaN: 7% off on average (our mark is 10%), and 3 are too large in size; the changes between them are 71% off (mark 50%), and 24 of 27 go the right way. This missed our marks. A search with twice the effort, from another seed, found a lower form, by over 0.02 J/m², in 3 of 34 films with an ending or moved ions that keep their phase. The largest gain was 0.09 J/m², or 8% of their mean surface energy. The records give the forms so found, but a film with no such start may have missed as much. With hydrogen on the faces, the levels depend on which of several nearly tied arrangements is lowest. In 33 of our first 94 watered films with several forms, those within 0.1 eV of each other differed by over 0.5 eV in the vacuum's step, and by up to 1.9 eV, or 30% of an ionisation energy. One-shot gaps are wider than self-consistent ones by 10% in TiO2, 32% in CeO2, and within 5% of them in our other compounds that had both."], "members": [{"member": "HfO2", "note": "It was cut through a plane of cations, which left at least one face grooved or stepped, with its outer plane only partly filled. Its layers here are equal groups of cations in order of their heights as cut, and one may span two planes.", "r²SCAN+rVV10": 5.65, "one-shot HSE06": 6.41}, {"member": "ZrO2", "note": "It was cut through a plane of cations, which left at least one face grooved or stepped, with its outer plane only partly filled. Its layers here are equal groups of cations in order of their heights as cut, and one may span two planes.", "r²SCAN+rVV10": 5.78, "one-shot HSE06": 6.53}, {"member": "Hf0.5Zr0.5O2", "note": "It was cut through a plane of cations, which left at least one face grooved or stepped, with its outer plane only partly filled. Its layers here are equal groups of cations in order of their heights as cut, and one may span two planes.", "r²SCAN+rVV10": 5.71, "one-shot HSE06": 6.46}], "agreement": {"margin": 0.05, "one-shot HSE06 against r²SCAN+rVV10": {"on_each_member's_sign": {"agree": 3, "disagree": 0}, "on_each_pair's_order": {"agree": 2, "disagree": 0, "too_close_to_tell": 1}, "mean_difference": 0.753, "mean_absolute_difference_as_percent_of_the_mean_size": 13.2, "mean_absolute_difference_in_changes_between_members_as_percent_of_their_mean_size": 7.7}}}, {"quantity": "the energy of the change from the bare film, against free H2O at 0 K, in eV for each (H2O taken up)", "methods_and_checks": ["Single points, in VASP unless another code is named, on r²SCAN+rVV10 structures that the learned potential PET-MAD searched, at 0 K with static nuclei. One-shot HSE06 is HSE06's energy and levels on r²SCAN+rVV10's orbitals, without self-consistency. r²SCAN+rVV10's adsorption energies of water, with no vibrations, against 10 heats measured on oxides' powders: 39% off on average (our mark is 25%), and 10 are too large in size; the changes between them are 59% off (mark 50%), and 26 of 33 go the right way. This missed our marks. r²SCAN+rVV10's adsorption energies of water and ammonia, with no vibrations, against 6 from thermal desorption off single faces of TiO2 and MgO: 24% off on average (our mark is 25%), and 5 are too large in size; the changes between them are 40% off (mark 50%), and 6 of 6 go the right way. This met our marks. r²SCAN+rVV10's surface energies with water, against 7 measured on powders: 62% off on average (our mark is 25%), and 0 are too large in size; the changes between them are 92% off (mark 50%), and 13 of 17 go the right way. This missed our marks. A search with twice the effort, from another seed, found a lower form, by over 0.02 J/m², in 3 of 34 films with an ending or moved ions that keep their phase. The largest gain was 0.09 J/m², or 8% of their mean surface energy. The records give the forms so found, but a film with no such start may have missed as much."], "members": [{"member": "HfO2", "note": "It was cut through a plane of cations, which left at least one face grooved or stepped, with its outer plane only partly filled. Its layers here are equal groups of cations in order of their heights as cut, and one may span two planes.", "r²SCAN+rVV10": -1.579, "r²SCAN": -1.421, "PBEsol": -1.382, "LDA": -1.781, "one-shot HSE06": -1.222}, {"member": "ZrO2", "note": "It was cut through a plane of cations, which left at least one face grooved or stepped, with its outer plane only partly filled. Its layers here are equal groups of cations in order of their heights as cut, and one may span two planes.", "r²SCAN+rVV10": -1.467, "r²SCAN": -1.317, "PBEsol": -1.286, "LDA": -1.676, "one-shot HSE06": -1.147}, {"member": "Hf0.5Zr0.5O2", "note": "It was cut through a plane of cations, which left at least one face grooved or stepped, with its outer plane only partly filled. Its layers here are equal groups of cations in order of their heights as cut, and one may span two planes.", "r²SCAN+rVV10": -1.519, "r²SCAN": -1.365, "PBEsol": -1.331, "LDA": -1.726, "one-shot HSE06": -1.182}], "agreement": {"margin": 0.03, "all methods": {"on_each_member's_sign": {"agree": 3, "disagree": 0}, "on_each_pair's_order": {"agree": 3, "disagree": 0}}, "r²SCAN against r²SCAN+rVV10": {"on_each_member's_sign": {"agree": 3, "disagree": 0}, "on_each_pair's_order": {"agree": 3, "disagree": 0}, "mean_difference": 0.154, "mean_absolute_difference_as_percent_of_the_mean_size": 10.1, "mean_absolute_difference_in_changes_between_members_as_percent_of_their_mean_size": 7.1}, "PBEsol against r²SCAN+rVV10": {"on_each_member's_sign": {"agree": 3, "disagree": 0}, "on_each_pair's_order": {"agree": 3, "disagree": 0}, "mean_difference": 0.189, "mean_absolute_difference_as_percent_of_the_mean_size": 12.4, "mean_absolute_difference_in_changes_between_members_as_percent_of_their_mean_size": 14.3}, "LDA against r²SCAN+rVV10": {"on_each_member's_sign": {"agree": 3, "disagree": 0}, "on_each_pair's_order": {"agree": 3, "disagree": 0}, "mean_difference": -0.206, "mean_absolute_difference_as_percent_of_the_mean_size": 13.5, "mean_absolute_difference_in_changes_between_members_as_percent_of_their_mean_size": 6.2}, "one-shot HSE06 against r²SCAN+rVV10": {"on_each_member's_sign": {"agree": 3, "disagree": 0}, "on_each_pair's_order": {"agree": 3, "disagree": 0}, "mean_difference": 0.338, "mean_absolute_difference_as_percent_of_the_mean_size": 22.2, "mean_absolute_difference_in_changes_between_members_as_percent_of_their_mean_size": 33.0}}}, {"quantity": "the mean surface stress, in N/m", "methods_and_checks": ["Single points, in VASP unless another code is named, on r²SCAN+rVV10 structures that the learned potential PET-MAD searched, at 0 K with static nuclei. One-shot HSE06 is HSE06's energy and levels on r²SCAN+rVV10's orbitals, without self-consistency. It hasn't been checked against measurements. A search with twice the effort, from another seed, found a lower form, by over 0.02 J/m², in 3 of 34 films with an ending or moved ions that keep their phase. The largest gain was 0.09 J/m², or 8% of their mean surface energy. The records give the forms so found, but a film with no such start may have missed as much."], "members": [{"member": "HfO2", "note": "It was cut through a plane of cations, which left at least one face grooved or stepped, with its outer plane only partly filled. Its layers here are equal groups of cations in order of their heights as cut, and one may span two planes.", "r²SCAN+rVV10": 0.6}, {"member": "ZrO2", "note": "It was cut through a plane of cations, which left at least one face grooved or stepped, with its outer plane only partly filled. Its layers here are equal groups of cations in order of their heights as cut, and one may span two planes.", "r²SCAN+rVV10": 0.61}, {"member": "Hf0.5Zr0.5O2", "note": "It was cut through a plane of cations, which left at least one face grooved or stepped, with its outer plane only partly filled. Its layers here are equal groups of cations in order of their heights as cut, and one may span two planes.", "r²SCAN+rVV10": 0.63}]}]}